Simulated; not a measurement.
{"fragment": "CH3NHCH", "formula": "C2H5N", "face": "CoSi₂(111)", "about": "Part of a network of reactions for the thermal atomic layer deposition of CoSi2 on itself. The slab was cut from the crystal at rev-vdW-DF2's lattice (a = 5.349 Å), and is 10.7 Å thick, with its lowest 50% of atoms held and Si outermost. In rev-vdW-DF2 it had the lowest surface energy of 18 endings of 9 low-index faces that aren't polar, each in its smallest cell, at chemical potentials midway between those of the film's equilibria with its two neighbouring solids. In rev-vdW-DF2's tests of this slab with Cl, CO and an adatom, a finer k-mesh than the energies' moved an energy of adsorption by up to 0.02 eV (1.6%), a wider cell (where the site was the same) by 0.01 eV (1.2%), and more held layers by 0.09 eV (7.5%), where the percentages are of those energies' mean size.", "method": "Plane-wave PAW DFT. rev-vdW-DF2 made the structures and vibrations, from starts that learned potentials proposed, and r²SCAN+rVV10, optB88-vdW and RPBE are single points on those structures. optB88-vdW is close kin to rev-vdW-DF2, so their agreement shows little, and RPBE has no dispersion, so it binds large fragments too weakly. A star marks what is adsorbed. Each fragment is alone in its cell on a clean face, where a film that grows is crowded and rough. Energies are electronic, with no zero-point energy unless they say so. The slab is Co36Si72, with its lowest 54 atoms held, in a cell of 1.12 nm² by 27.5 Å, with a dipole correction. Its k-mesh is 2×2 shifted for structures and 3×3 shifted for energies, which are extrapolated from a Gaussian smearing of 0.2 eV. Each energy had a search for lower electronic states. rev-vdW-DF2's also tested for a magnet, and the other methods have spin only where it found one. Free molecules and solids were relaxed in rev-vdW-DF2 too, in cells and meshes of their own, and each method has one cutoff for them and the slab. Atoms count as bonded within 1.22 times the sum of their covalent radii plus 0.1 Å, and hollows of different stacking aren't told apart. Wavenumbers are with the slab held still, so by the reduced mass the stretch of a bond to one of its atoms is too low, by up to about half where that atom is much the lighter.", "search": "The learned potential PET-MAD relaxed 112 starts, which were made by docking it at random sites. It then tried 64 changes to the lowest. Another learned potential relaxed 144 more starts. DFT relaxed 5 of the proposed structures.", "known_errors": ["Against 9 binding energies of H, O and small molecules on Ru, Rh and Ir, derived from measurements, the mean absolute error was 0.33 eV (29% of the mean size) in rev-vdW-DF2, 0.49 (43%) in r²SCAN+rVV10, 0.33 (29%) in optB88-vdW and 0.29 (25%) in RPBE. In rev-vdW-DF2, all of them were too strong. RPBE's error is mostly that of NH₃ and two alkanes, which it binds too weakly or not at all. In rev-vdW-DF2, 7 differences between them of over 0.2 eV (0.61 on average) were 25% off, and 100% had the right sign. So rev-vdW-DF2 missed our pass mark (0.2 eV and 25%, with differences under 50% off and 85% right in sign). Trends between faces are barely tested. No measured case had a halogen, a precursor or a large ligand, or was on Mo or a compound.", "A random 75 early fragments were searched again, about three times as hard and from another seed. In rev-vdW-DF2 that found a state over 0.1 eV lower (3% of a mean formation energy) in 6 of them, by at most 0.8 eV. The larger ones among them had had about 50 to 65 starts on PET-MAD, where later ones have 112."], "formation_energy_eV": {"reaction": "2 CH4(g) + NH3(g) → CH3NHCH* + 3 H2(g)", "rev-vdW-DF2": 1.86, "r²SCAN+rVV10": 2.01, "optB88-vdW": 1.87, "RPBE": 2.93, "range": "1.07 eV, 49% of their mean size (0.15 eV without RPBE)", "signs": "agree"}, "in_rev-vdW-DF2": {"bonded": "C to 1 Co and 1 Si; N to 1 Si", "bonds_to_the_slab_Å": {"C1–Si(s)": [1.89], "C1–Co(s)": [2.0], "N3–Si(s)": [2.02]}, "own_bonds_Å": {"C1–H2": 1.1, "C1–N3": 1.5, "N3–H4": 1.03, "N3–C5": 1.48, "C5–H6": 1.1, "C5–H7": 1.1, "C5–H8": 1.1}, "bader_charge_e": -0.92, "bader_charges_e": {"C1": -0.58, "H2": 0.03, "N3": -1.15, "H4": 0.38, "C5": 0.3, "H6": 0.04, "H7": 0.03, "H8": 0.04}, "work_function_eV": {"clean": 5.15, "with_it": 4.21}, "d_band_centre_of_the_bonded_atoms_when_clean_eV": -1.26, "largest_move_of_a_slab_atom_Å": 0.15, "wavenumbers_cm-1": "63 143 231 270 281 346 476 639 769 860 977 1030 1103 1136 1250 1342 1399 1435 1448 2948 2978 3024 3039 3225", "poses_and_their_eV_above_it_on_the_structures_mesh": [["C to 1 Co and 1 Si; N to 1 Si", 0.0], ["C to 1 Si", 0.03], ["C to 1 Co and 1 Si; N to 1 Si", 0.09]], "structure_Å": "C1 0.00 0.00 1.19; H2 0.27 0.78 1.92; N3 -1.16 -0.79 1.70; H4 -0.91 -1.79 1.82; C5 -1.76 -0.27 2.95; H6 -2.61 -0.90 3.23; H7 -1.01 -0.26 3.76; H8 -2.11 0.75 2.76; Co(s) -0.48 0.49 -0.69; Si(s) 1.40 -0.73 0.15; Si(s) -2.32 -0.75 0.05"}, "run_times": ["a search for a fragment's poses with the learned potential PET-MAD (116 atoms): 798 s on 16 vCPUs (Intel Xeon).", "relaxations with a learned potential, and not DFT (116 atoms): 23 s on one shared H100.", "rev-vdW-DF2 relaxation of a slab, 6 runs (108 to 116 atoms): 32 to 376 s each on 16 vCPUs (AMD EPYC, Intel Xeon).", "rev-vdW-DF2 single point on a slab, with a search for lower electronic states, 4 runs (108 to 116 atoms): 19 to 269 s each on 16 vCPUs (AMD EPYC).", "r²SCAN+rVV10 single point on a slab, with a search for lower electronic states, 2 runs (108 to 116 atoms): 115 to 530 s each on 16 vCPUs (AMD EPYC, Intel Xeon).", "optB88-vdW single point on a slab, with a search for lower electronic states, 2 runs (108 to 116 atoms): 45 to 85 s each on 16 vCPUs (AMD EPYC, Intel Xeon).", "RPBE single point on a slab, with a search for lower electronic states, 2 runs (108 to 116 atoms): 34 to 41 s each on 16 vCPUs (AMD EPYC).", "rev-vdW-DF2 force constants of an adsorbate by finite differences in the DFT code, 2 runs (116 atoms): 331 to 804 s each on 16 vCPUs (AMD EPYC, Intel Xeon)."]}